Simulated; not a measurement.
{"material": "amorphous C₄₁Si₃₀H₂₀N₉ at 2.098 g/cm³", "nominal_atomic_percent": {"C": 41.0, "H": 20.0, "N": 9.0, "Si": 30.0}, "how_its_cells_were_made": "Learned potentials (NEPs) cooled 6 melts of about 117 atoms (starting temperature 3600 to 4000 K) at 7.8 to 34 K/ps, at the stated density. Of several coolings of each, the amorphous one of lowest energy was annealed by the learned potential PET-MAD. The amorphous ones were 4 from NEP89 and 2 from the NEP fitted to PBEsol. VASP, in r²SCAN+rVV10 without spin, then relaxed each glass's atoms at 0 K. Springs hindered gas molecules from forming while it was hot. The density is an input. So fast a quench leaves far more dangling bonds than a real film has, and the composition may really crystallise or unmix.", "cell": "Number 6 of 6. One cell's values scatter about the glass's.", "atoms_in_the_cell": {"C": 48, "H": 24, "N": 10, "Si": 36}, "structure": {"method": "A learned potential's quench, last relaxed in r²SCAN+rVV10 by our DFT code.", "cubic_cell_side_angstrom": 11.151, "positions_angstrom": {"C": [[5.42, 2.27, 4.24], [10.02, 4.87, 4.69], [3.74, 0.01, 7.37], [3.65, 8.9, 2.16], [6.74, 8.03, 3.19], [8.43, 11.06, 5.83], [7.29, 3.72, 3.23], [9.69, 0.5, 8.55], [1.18, 1.37, 3.75], [2.42, 9.05, 6.2], [5.66, 3.55, 3.32], [9.45, 6.03, 9.17], [4.7, 4.53, 9.46], [8.7, 9.97, 5.07], [6.3, 10.59, 3.61], [7.89, 2.23, 3.61], [9.65, 11.13, 1.95], [6.21, 9.21, 5.93], [0.02, 10.62, 6.07], [9.41, 9.65, 2.39], [2.48, 3.64, 2.22], [10.73, 7.61, 5.52], [5.07, 6.42, 5.23], [2.77, 10.04, 5.0], [10.65, 9.03, 3.12], [7.56, 3.71, 6.23], [11.11, 2.35, 3.52], [9.83, 5.38, 7.82], [10.8, 5.38, 3.4], [7.9, 3.07, 9.18], [6.4, 9.51, 7.25], [0.35, 3.02, 7.74], [1.72, 6.04, 6.93], [5.15, 1.55, 10.03], [6.64, 11.0, 7.55], [4.13, 5.64, 5.38], [7.01, 0.35, 6.04], [5.59, 10.01, 0.65], [4.1, 7.58, 8.5], [6.02, 10.57, 5.18], [1.71, 8.83, 8.7], [3.36, 3.29, 0.86], [2.26, 0.49, 7.24], [1.63, 5.4, 9.58], [10.61, 3.63, 0.67], [10.27, 1.17, 9.63], [10.4, 2.62, 6.78], [9.28, 2.82, 1.05]], "H": [[1.52, 9.1, 9.74], [5.22, 4.46, 3.73], [7.12, 7.17, 2.63], [4.45, 7.78, 9.52], [5.31, 2.2, 7.41], [9.88, 7.04, 9.26], [7.56, 2.22, 8.55], [2.85, 4.63, 2.53], [8.37, 6.12, 9.32], [5.02, 5.51, 9.81], [0.15, 3.05, 0.04], [8.02, 6.26, 0.48], [9.23, 9.1, 1.46], [4.59, 4.6, 8.37], [6.55, 8.76, 8.02], [8.98, 0.1, 1.1], [10.66, 0.04, 1.5], [3.59, 7.91, 1.69], [0.17, 1.14, 9.9], [4.86, 7.02, 7.95], [3.36, 3.79, 7.08], [0.38, 9.43, 2.6], [1.35, 0.68, 2.91], [6.68, 4.23, 6.64]], "N": [[4.04, 1.72, 4.55], [1.74, 7.5, 4.0], [8.64, 5.51, 0.74], [5.85, 1.51, 1.51], [1.74, 3.67, 5.08], [2.5, 2.51, 9.58], [7.93, 6.43, 5.34], [6.39, 3.9, 0.48], [7.72, 0.56, 10.52], [2.81, 0.2, 0.29]], "Si": [[1.2, 9.98, 7.34], [5.58, 9.32, 2.37], [1.75, 2.01, 8.16], [8.11, 4.72, 4.71], [1.42, 7.48, 5.78], [11.14, 7.16, 3.66], [5.18, 3.16, 1.5], [3.84, 10.19, 0.8], [7.87, 4.05, 1.4], [0.43, 3.95, 2.39], [9.62, 6.26, 6.03], [2.66, 8.85, 3.64], [5.1, 0.95, 8.23], [2.3, 6.88, 8.56], [3.38, 1.68, 10.85], [11.07, 3.39, 5.09], [1.46, 0.28, 5.3], [6.12, 0.52, 0.1], [8.85, 1.98, 10.55], [2.7, 4.71, 6.1], [6.09, 3.35, 9.99], [6.4, 1.18, 3.07], [4.21, 0.09, 5.44], [8.9, 3.7, 7.55], [9.98, 5.16, 10.88], [6.55, 7.5, 5.0], [2.58, 2.6, 3.9], [9.49, 1.75, 2.72], [3.44, 9.19, 7.76], [6.98, 2.18, 5.35], [0.56, 4.89, 8.08], [9.96, 0.69, 6.75], [2.93, 4.15, 10.19], [7.98, 0.1, 8.89], [7.86, 9.52, 3.49], [10.39, 9.34, 5.01]]}}, "density": {"method": "It's an input.", "g_per_cm3": 2.1}, "pressure": {"method": "The static pressure at that density, in r²SCAN+rVV10 by our DFT code.", "known_error": "It was within 1.5 GPa of VASP's in 19 films. It depends on the quench, and isn't a prediction of a deposited film's stress.", "gpa": -6.0}, "thermal_conductivity": {"method": "Calculated by the harmonic theory of Allen and Feldman, in r²SCAN+rVV10 without spin, by our plane-wave PAW DFT code. That relaxed the cell's atoms again at its volume, to 0.003 eV/Å, and found its force constants by perturbation theory, at 500 eV and the k-point (¼, ¼, ¼). They were interpolated to 4×4×4 wavevectors. The long-ranged forces of the Born charges are left out in this cell, where the filled and empty levels at that k-point, which may be a defect's, lie within 0.5 eV, and the levels there are smeared by 0.05 eV. A mode's diffusivity sums its couplings to the others by the heat flux, and we gave that sum's delta function a Gaussian's standard deviation of 1.8 meV, which is four spacings of the lower half of the modes. The modes have Bose–Einstein statistics, and the structure is frozen at every temperature. Anharmonicity, the long free paths of sound waves, any electrons' heat and a film's interfaces are left out.", "known_error": "It failed its check, and can read far too low. For 17 films of silicon nitride, silicon and carbon at room temperature, it gave a median 0.7 of the measured value, and 0.4 to 1.0 for eight in ten. It told them apart no better than one constant does. Hydrogenated silicon came out at a third of the measured value, and a bulk diamond-like carbon at under a tenth. Three carbon films read 0.8 to 1.5 at room temperature, and 0.4 to 0.9 at 100 K.", "cautions": ["Some of these results are doubtful; see the notes after them."], "at_300_k_w_per_m_k": 0.788, "along_x_y_and_z_at_300_k_w_per_m_k": [0.856, 0.747, 0.762], "by_temperature_w_per_m_k": {"100 K": 0.331, "150 K": 0.509, "200 K": 0.637, "250 K": 0.726, "300 K": 0.788, "400 K": 0.866, "500 K": 0.91, "600 K": 0.936}, "notes_on_the_results": {"cautions": ["In this cell, halving or doubling the Gaussian changes the value at 100 K by 15%."]}}, "run_times": ["r²SCAN+rVV10 relaxation, perturbation theory and Allen–Feldman sums in our DFT code (118 atoms): 734 s on 16 vCPUs (AMD EPYC)."]}